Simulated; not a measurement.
{"layers_of": "cod", "formula": "C8H12", "series": "Only the coverage changes.", "abbreviations": {"cod": "1,5-cyclooctadiene, C8H12"}, "face": "Ru(0001)", "about": "Part of a network of reactions for the thermal atomic layer deposition of Ru on itself. The slab was cut from the crystal at rev-vdW-DF2's lattice (a = 2.711, c = 4.276 Å), and is 6.4 Å thick, with its lowest 50% of atoms held. In rev-vdW-DF2's tests of this slab with Cl, CO and an adatom, a finer k-mesh than the energies' moved an energy of adsorption by up to 0.01 eV (0.5%), a wider cell (where the site was the same) by 0.01 eV (0.6%), and more held layers by 0.07 eV (3.3%), where the percentages are of those energies' mean size.", "method": "Plane-wave PAW DFT in our DFT code. rev-vdW-DF2 made the structures and vibrations, from starts that learned potentials proposed, and r²SCAN+rVV10, optB88-vdW and RPBE are single points on those structures. optB88-vdW is close kin to rev-vdW-DF2, so their agreement shows little. RPBE has no dispersion, so it binds large fragments too weakly, to the slab and to each other. A star marks what is adsorbed. Energies are electronic, with no zero-point energy unless they say so. PET-MAD ran with D3 dispersion. The slab is Ru64, with its lowest 32 atoms held, in a cell of 1.02 nm² by 27.5 Å, with a dipole correction. Its k-mesh is 2×2 shifted for structures and 3×3 shifted for energies, which are extrapolated from a Gaussian smearing of 0.2 eV. Each energy had a search for lower electronic states. rev-vdW-DF2's also tested for a magnet, and the other methods have spin only where it found one. Each layer is the lowest that was found with every copy whole and touching the slab, and with no atom of the slab over about 1.8 Å from its site. It has to repeat with the cell, so an order that doesn't fit is missed. Copies may not come within bonding distance, of about 1.25 single bonds, except by metal, Si or B atoms, or as bare P. Nothing here tests a layer against breaking up, or against a compound of the film. The cell holds only a few copies, and some counts can't pack evenly in it. So where the binding jumps, and by how much, depends on the cell as well as on the ligand. ", "known_errors": ["Against 9 binding energies of H, O and small molecules on Ru, Rh and Ir, derived from measurements, the mean absolute error was 0.33 eV (29% of the mean size) in rev-vdW-DF2, 0.49 (43%) in r²SCAN+rVV10, 0.33 (29%) in optB88-vdW and 0.29 (25%) in RPBE. In rev-vdW-DF2, all of them were too strong. RPBE's error is mostly that of NH₃ and two alkanes, which it binds too weakly or not at all. In rev-vdW-DF2, 7 differences between them of over 0.2 eV (0.61 on average) were 25% off, and 100% had the right sign. So rev-vdW-DF2 missed our pass mark (0.2 eV and 25%, with differences under 50% off and 85% right in sign). Trends between faces are barely tested. No measured case had a halogen, a precursor or a large ligand, or was on Mo or a compound.", "Against the 7 densest layers seen in vacuum on Ru and Rh, the mean absolute error was 0.10 of a layer (17% of the mean size) in rev-vdW-DF2, 0.14 (23%) in r²SCAN+rVV10, 0.10 (17%) in optB88-vdW and 0.08 (14%) in RPBE. Ours end where one more molecule binds by under 30 kT, partly at assumed temperatures, and Cl's and Br's were 56% and 31% too dense in rev-vdW-DF2, though slow sticking may limit the measured ones. Against 2 measured falls of binding with coverage on Ru, the mean absolute error was 0.18 eV (41% of the mean size) in rev-vdW-DF2, 0.15 (34%) in r²SCAN+rVV10, 0.18 (40%) in optB88-vdW and 0.07 (16%) in RPBE. So rev-vdW-DF2 met our pass mark (20% in the layers, and 0.2 eV and 50% in the falls). No measured case was of a large ligand, or on Mo or a compound.", "For 42 random fragments and faces, a search twice as long from another seed differed by 0.010 eV a copy on average over 216 counts (4% of their mean change with coverage), and 0.24 at worst, where no atom of the slab had moved by over 0.8 Å. Where one had, it was 0.037 eV a copy on average over 69 counts (11% of their mean change with coverage), and 0.23 at worst.", "In 54 random cases with no spin in the narrower cells, VASP's r²SCAN+rVV10 gave the changes in a copy's mean energy with coverage within 0.011 eV of this program's on average (2.4% of their mean size), and 0.05 eV at worst."], "search": "At each count the learned potential PET-MAD began 96 relaxations, of ordered and random arrangements and of changes to the lowest. Another learned potential also ranked the lowest, with short anneals. DFT relaxed up to 5 of each count, and a lower one may exist.", "reaction": "cod(g) → cod*", "how_to_read": "A further copy's energy is the mean for those added since the row before. Structures have z from the clean slab's highest atom, and leave out H. Distances between copies leave out H.", "clean_face_in_rev-vdW-DF2": {"sides_Å": [[10.84, 0.0], [-5.42, 9.39]], "repeats_of_its_smallest_cell": 16, "work_function_eV": 5.3, "highest_atoms_Å": "Ru 0.01 1.56 -2.06; Ru -1.35 3.91 -2.06; Ru -2.70 6.26 -2.06; Ru -4.06 8.60 -2.06; Ru 2.72 1.56 -2.06; Ru 1.36 3.91 -2.06; Ru 0.01 6.26 -2.06; Ru -1.35 8.60 -2.06; Ru 5.43 1.56 -2.06; Ru 4.07 3.91 -2.06; Ru 2.72 6.26 -2.06; Ru 1.36 8.60 -2.06; Ru 8.14 1.56 -2.06; Ru 6.78 3.91 -2.06; Ru 5.43 6.26 -2.06; Ru 4.07 8.60 -2.06; Ru 1.36 0.78 0.00; Ru 0.00 3.13 0.00; Ru -1.35 5.48 0.00; Ru -2.71 7.82 0.00; Ru 4.07 0.78 0.00; Ru 2.71 3.13 0.00; Ru 1.36 5.48 0.00; Ru 0.00 7.82 0.00; Ru 6.78 0.78 0.00; Ru 5.42 3.13 0.00; Ru 4.07 5.48 0.00; Ru 2.71 7.82 0.00; Ru 9.49 0.78 0.00; Ru 8.13 3.13 0.00; Ru 6.78 5.48 0.00; Ru 5.42 7.82 0.00"}, "layers": [{"copies": 1, "per_nm²": 1.0, "each_further_copy_eV": {"rev-vdW-DF2": -2.36, "r²SCAN+rVV10": -2.85, "optB88-vdW": -2.04, "RPBE": -0.11, "range": "2.74 eV, 149% of their mean size (0.81 eV without RPBE)", "signs": "agree"}, "in_rev-vdW-DF2": {"copies_by_their_bonds": {"C to 2 Ru (×4); H to 1 Ru (×4)": 1}, "bonds_to_the_slab_Å": {"C–Ru": "2.21 to 2.38", "H–Ru": "1.84 to 1.91"}, "mean_bader_charge_e": -0.56, "work_function_eV": 3.9, "largest_move_of_a_slab_atom_Å": 0.46, "structure_Å": "C 10.29 -0.62 1.97; C 11.01 0.64 2.06; C 10.81 1.61 3.22; C 9.70 2.64 2.98; C 8.66 2.18 1.96; C 7.93 0.93 2.04; C 8.12 -0.04 3.20; C 9.22 -1.08 2.95"}}, {"copies": 2, "per_nm²": 2.0, "each_further_copy_eV": {"rev-vdW-DF2": -1.41, "r²SCAN+rVV10": -1.72, "optB88-vdW": -1.44, "RPBE": 0.46, "range": "2.18 eV, 173% of their mean size (0.31 eV without RPBE)", "signs": "differ, but only by RPBE's"}, "mean_of_all_copies_eV": {"rev-vdW-DF2": -1.89, "r²SCAN+rVV10": -2.28, "optB88-vdW": -1.74, "RPBE": 0.17}, "in_rev-vdW-DF2": {"copies_by_their_bonds": {"C to 1 Ru; C to 2 Ru": 1, "C to 2 Ru (×4); H to 1 Ru (×4)": 1}, "bonds_to_the_slab_Å": {"C–Ru": "2.13 to 2.50", "H–Ru": "1.84 to 1.91"}, "to_the_nearest_other_copy_Å": "3.64", "mean_bader_charge_e": -0.48, "work_function_eV": 3.6, "largest_move_of_a_slab_atom_Å": 0.47, "structure_Å": "C 2.80 0.32 2.01; C 3.95 1.20 2.23; C 3.74 2.57 2.84; C 3.50 2.48 4.37; C 2.20 1.84 4.76; C 1.94 0.52 4.80; C 2.88 -0.57 4.39; C 2.72 -0.94 2.88; C 3.49 6.44 1.98; C 4.22 7.69 2.06; C 4.06 8.68 3.21; C 2.93 9.69 2.99; C 1.90 9.25 1.96; C 1.16 8.00 2.04; C 1.34 7.05 3.22; C 2.44 6.00 2.99"}}, {"copies": 3, "per_nm²": 2.9, "each_further_copy_eV": {"rev-vdW-DF2": -1.28, "r²SCAN+rVV10": -1.56, "optB88-vdW": -1.39, "RPBE": 1.0, "range": "2.56 eV, 196% of their mean size (0.28 eV without RPBE)", "signs": "differ, but only by RPBE's"}, "mean_of_all_copies_eV": {"rev-vdW-DF2": -1.69, "r²SCAN+rVV10": -2.04, "optB88-vdW": -1.62, "RPBE": 0.45}, "in_rev-vdW-DF2": {"copies_by_their_bonds": {"C to 1 Ru (×2)": 1, "C to 1 Ru; C to 2 Ru; H to 1 Ru": 1, "C to 2 Ru (×4); H to 1 Ru (×4)": 1}, "bonds_to_the_slab_Å": {"C–Ru": "2.13 to 2.47", "H–Ru": "1.85 to 2.01"}, "to_the_nearest_other_copy_Å": "3.53 to 3.58", "mean_bader_charge_e": -0.46, "work_function_eV": 3.43, "largest_move_of_a_slab_atom_Å": 0.5, "structure_Å": "C -1.51 8.41 2.02; C -2.56 7.43 2.25; C -2.18 6.11 2.87; C -2.03 6.21 4.42; C -0.84 6.99 4.88; C -0.72 8.33 4.90; C -1.74 9.30 4.39; C -1.51 9.66 2.90; C 4.46 4.95 2.23; C 3.08 4.55 1.99; C 1.97 5.08 2.91; C 2.12 4.49 4.35; C 3.28 5.05 5.12; C 4.54 4.57 5.09; C 4.97 3.44 4.21; C 5.42 3.93 2.80; C 10.25 -0.63 1.99; C 10.97 0.62 2.10; C 10.78 1.58 3.27; C 9.67 2.61 3.04; C 8.66 2.19 1.99; C 7.91 0.95 2.05; C 8.08 -0.01 3.22; C 9.16 -1.06 2.96"}}, {"copies": 4, "per_nm²": 3.9, "each_further_copy_eV": {"rev-vdW-DF2": 0.61, "r²SCAN+rVV10": 0.36, "optB88-vdW": 0.23, "RPBE": 3.15, "range": "2.92 eV, 269% of their mean size (0.38 eV without RPBE)", "signs": "agree"}, "mean_of_all_copies_eV": {"rev-vdW-DF2": -1.11, "r²SCAN+rVV10": -1.44, "optB88-vdW": -1.16, "RPBE": 1.12}, "in_rev-vdW-DF2": {"copies_by_their_bonds": {"C to 1 Ru (×2)": 2, "C to 2 Ru (×2); H to 1 Ru (×2)": 1, "C to 1 Ru; C to 2 Ru": 1}, "bonds_to_the_slab_Å": {"C–Ru": "2.16 to 2.53", "H–Ru": "1.89 to 1.94"}, "to_the_nearest_other_copy_Å": "3.13 to 3.46", "mean_bader_charge_e": -0.31, "work_function_eV": 3.58, "largest_move_of_a_slab_atom_Å": 0.22, "structure_Å": "C 2.15 3.88 4.94; C 2.08 5.19 5.18; C 0.93 6.01 4.70; C 1.00 6.44 3.20; C 1.92 5.65 2.30; C 1.65 4.26 2.04; C 0.56 3.61 2.86; C 1.09 3.08 4.22; C 10.51 0.17 5.47; C 9.17 0.15 5.58; C 8.28 -0.52 4.57; C 8.10 0.25 3.21; C 8.80 -0.39 2.02; C 10.25 -0.38 1.93; C 11.04 0.35 2.98; C 11.23 -0.45 4.31; C 3.58 -0.31 5.47; C 3.96 0.96 5.63; C 4.89 1.65 4.68; C 4.27 1.95 3.27; C 4.91 1.15 2.16; C 4.61 -0.25 2.01; C 3.59 -0.92 2.91; C 4.11 -1.18 4.36; C 6.94 5.68 5.25; C 8.02 4.90 5.12; C 8.12 3.63 4.32; C 7.61 3.67 2.85; C 7.74 5.02 2.18; C 6.69 5.97 2.34; C 5.43 5.63 3.09; C 5.59 5.42 4.64"}}], "denser_layers": "With 5 copies PET-MAD's relaxations left no such layer: a copy rose out of contact with the slab (36 starts); two copies came within bonding distance (24 starts); a copy broke up (4 starts). DFT didn't try that count. So the last row is where the search ended, and a real layer may saturate before or after it.", "whether_the_methods_agree_on_further_copies": {"margin_eV": 0.05, "on_each_member's_sign": {"agree": 2, "disagree": 2}, "on_each_pair's_order": {"agree": 6, "disagree": 0}}, "run_times": ["a search for a fragment's layers with the learned potential PET-MAD (164 atoms): 2,924 s on 16 vCPUs (Intel Xeon).", "anneals by molecular dynamics, and relaxations with a learned potential, and not DFT, 4 runs (84 to 144 atoms): 106 to 140 s each on one shared H100.", "relaxations with a learned potential, and not DFT, 4 runs (84 to 144 atoms): 2 to 4 s each on one shared H100.", "rev-vdW-DF2 relaxation of a slab in our DFT code, 19 runs (64 to 144 atoms): 29 to 430 s each on 16 vCPUs (AMD EPYC, Intel Xeon).", "rev-vdW-DF2 single point on a slab in our DFT code, with a search for lower electronic states, 6 runs (64 to 144 atoms): 17 to 518 s each on 16 vCPUs (AMD EPYC).", "r²SCAN+rVV10 single point on a slab in our DFT code, with a search for lower electronic states, 5 runs (64 to 144 atoms): 195 to 286 s each on 16 vCPUs (AMD EPYC).", "optB88-vdW single point on a slab in our DFT code, with a search for lower electronic states, 5 runs (64 to 144 atoms): 38 to 80 s each on 16 vCPUs (AMD EPYC).", "RPBE single point on a slab in our DFT code, with a search for lower electronic states, 5 runs (64 to 144 atoms): 31 to 77 s each on 16 vCPUs (AMD EPYC)."]}